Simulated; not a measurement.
{"formula": "Mg4In5Ga", "space_group": "P-1", "property": "plasma frequency and Fermi velocity", "method": {"name": "r²SCAN", "program": "The DFT code and BoltzTraP2 26.3.1", "known_error": "In our tests on 28 metals, its plasma frequencies missed the measured ones by 13% in the median and were mostly too high, most of all in the magnets Fe and FeSn, at 1.7 and 2.6 times the measured."}, "notes": ["The sums over the Fermi surface are at 300 K, without spin–orbit coupling. The plasma frequency is Drude's, unscreened. All electrons are taken to have one mean free path λ, which isn't calculated. Correlations that make electrons heavier are left out."], "caution": "Some of these results are doubtful; see the notes after them.", "values": {"plasma_frequency_eV": 7.51, "rms_fermi_velocity_1e5_m_per_s": 11.6, "resistivity_times_mean_free_path_1e-16_ohm_m2": 10.8, "lowest_plasma_frequency_eV": 6.88, "highest_plasma_frequency_eV": 7.9, "resistivity_times_mean_free_path_along_best_axis_1e-16_ohm_m2": 9.84, "resistivity_times_mean_free_path_along_worst_axis_1e-16_ohm_m2": 12.4}, "structure": {"cell": {"a": 5.439, "b": 6.332, "c": 7.138, "alpha": 76.45, "beta": 75.26, "gamma": 74.6}, "sites": [["Mg", "2i", 0.1979, 0.7955, 0.6065], ["Mg", "2i", 0.3983, 0.6053, 0.1913], ["In", "1a", 0, 0, 0], ["In", "2i", 0.2026, 0.3078, 0.602], ["In", "2i", 0.3907, 0.1087, 0.2065], ["Ga", "1c", 0, 0.5, 0]], "relaxed_in": "r²SCAN", "starting_structure": "a calculated one from the Alexandria database"}, "ground_state": {"method": "r²SCAN", "program": "dft", "energy_above_hull_meV_per_atom": 40, "magnetic_order": "none"}, "notes_on_the_results": {"notes": ["The plasma frequency is 7.90 eV at 15° from the normal to the ab plane, 7.70 at 15° from [1−10] and 6.88 at 18° from [110], with a root mean square of 7.51. On their own k-mesh, these sums have 0.36 states per eV and atom at the Fermi level.", "The resistivity times λ is 9.84 × 10⁻¹⁶ Ω m² at 7° from c, 10.4 at 7° from [1−10] and 12.4 at 20° from [110], with a harmonic mean of 10.8.", "These figures aren't quite converged: between the two densest k-meshes that were used, the lowest, the middle and the highest plasma frequency differ by 0.19, 0.28 and 0.23 eV, and their root mean square by 3%.", "A check of the slopes at some points suggests that the interpolation makes the plasma frequency about 4% too low."]}, "run_times": {"this_property": ["r²SCAN single point with band energies, 13 runs (10 atoms, 210 k-points): from 15 s (bands at 170 k-points) to 60 s (bands at 2,432 k-points) on 16 vCPUs (AMD EPYC), summing to 7.2 min.", "BoltzTraP2, band interpolation and Boltzmann transport, 3 runs (10 atoms): from 11 s (6 bands, 170 irreducible k-points) to 22 s (7 bands, 1,216 irreducible k-points) on 4 vCPUs (AMD EPYC), summing to 47 s.", "BoltzTraP2, band interpolation and Boltzmann transport, 2 runs (10 atoms, 7 bands): 54 s (3,602 irreducible k-points) and 5.3 min (9,728 irreducible k-points) on 32 vCPUs (AMD EPYC).", "Together these used 5.3 vCPU-hours."]}}